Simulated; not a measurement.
{"formula": "SrRhIrB2", "space_group": "I-4m2", "property": "Mössbauer parameters", "of": {"nucleus": "193Ir"}, "method": {"name": "r²SCAN", "program": "dft", "known_error": "These runs use's own PAW data, which differ from the ground state's."}, "notes": ["Spin–orbit coupling is left out, which can move the gradients at and beside Ir. In our tests it moved some heavy elements' by next to nothing, and Bi's in Bi₂Se₃ by over half."], "values": {"sites": {"Ir": {"isomer_shift_mm_per_s": 0.5, "quadrupole_splitting_mm_per_s": 4.98, "Vzz_1e21_V_per_m2": 32.3, "asymmetry": 0, "Vzz_axis": "along c"}}}, "structure": {"cell": {"a": 3.905, "c": 10.606}, "sites": [["Sr", "2a", 0, 0, 0], ["Rh", "2c", 0, 0.5, 0.25], ["Ir", "2d", 0, 0.5, 0.75], ["B", "4e", 0, 0, 0.325]], "relaxed_in": "r²SCAN", "starting_structure": "a calculated one from the Alexandria database"}, "ground_state": {"method": "r²SCAN", "program": "dft", "energy_above_hull_meV_per_atom": 51, "magnetic_order": "none"}, "notes_on_the_results": {"notes": ["The parameters are for atoms at rest. Velocities are for the γ ray of 73 keV. The splitting has the sign of eQVzz, for the ground level's tabulated quadrupole moment Q of +751 mb (Stone, IAEA, INDC(NDS)-0833, 2021).", "By Löwdin's projections in the DFT code, Ir's d orbitals hold 7.83 electrons, and dxy + dx²−y² − (dxz + dyz)/2 − dz² is −0.31, with z along the axis of Vzz. These counts move charge from anions to cations, so they compare only between sites with like neighbours, and to about 0.03 electron. A positive imbalance makes Vzz more positive, but uneven p orbitals, which aren't counted, often outweigh it.", "The isomer shift is against Ir metal, from the density at the nucleus by a straight line that is fitted to the measured shifts of 7 sites. So few sites make the known error itself unsure, and five of them are complex ions, which we calculated in salts of our own choice."]}, "run_times": {"this_property": ["r²SCAN single point with electric field gradients (5 atoms, 5,400 k-points): 34 s on 4 vCPUs (Intel Xeon).", "r²SCAN single point with electric field gradients on a coarser k-mesh as a check (5 atoms, 2,304 k-points): 10 s on 4 vCPUs (AMD EPYC).", "r²SCAN single point (5 atoms, 1,125 k-points): 14 s on 4 vCPUs (AMD EPYC).", "Together these used 3.9 vCPU-minutes."]}}